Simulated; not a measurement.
{"formula": "VBrCl3", "space_group": "P2_1/m", "property": "refractive index and optical absorption", "method": {"name": "r²SCAN+U+rVV10 by independent particles, moved to HSE06's gap, without excitons, local fields, phonons or spin–orbit coupling", "program": "dft", "known_error": "We have no test on magnets, and in our tests on 54 other crystals with direct gaps over 1.2 eV, it missed the refractive index measured below the gap by 3% on average."}, "notes": ["HSE06 can hold up moments and open a false gap in a compound that is really a metal, as many with one d electron or a mixed valence are.", "The onsets share the error of HSE06's gap. In our tests on 44 magnetic insulators of 3d metals, HSE06 missed the measured gap, mostly an edge of absorption, by 0.7 eV on average, and was usually too wide.", "The remaining notes are on the crystal's structure and ground state.", "In our tests on five chlorides and bromides, the gap in r²SCAN with a U was up to 1.5 eV too narrow.", "r²SCAN+U+rVV10 can choose the wrong magnetic order, or give one to a crystal that really has none.", "A U can give moments to a compound with one d electron that really has none, as it does the metal SrVO₃, and VO₂, whose ions really pair."], "caution": "Some of these results are doubtful; see the notes after them.", "values": {"refractive_index_at_long_wavelengths": 1.9, "electronic_permittivity": 3.62, "refractive_index_at_589_nm": 2.0, "refractive_index_at_589_nm_by_polarisation": {"at 26° from a": 1.95, "at 6° from b": 1.96, "at 25° from c": 2.08}, "birefringence_at_long_wavelengths": 0.085, "birefringence_at_589_nm": 0.126, "abbe_number": null, "onset_of_direct_absorption_at_1_per_μm_eV": 2.91, "onset_above_band_gap_eV": 0.96, "onset_of_direct_absorption_at_10_per_μm_eV": 3.57, "direct_absorption_at_589_nm_per_μm": 0.11, "efficiency_of_an_ideal_solar_cell_0.5_μm_thick_by_direct_absorption_percent": 4.2}, "structure": {"cell": {"a": 5.398, "b": 7.49, "c": 7.316, "beta": 89.63}, "sites": [["V", "2e", 0.2458, 0.25, 0.2431], ["Br", "2e", 0.4895, 0.25, 0.4969], ["Cl", "2e", 0.4872, 0.25, 0.0098], ["Cl", "4f", 0.012, 0.0191, 0.2471]], "relaxed_in": "r²SCAN+U+rVV10 (U = 1 eV on V)", "starting_structure": "a calculated one from the Alexandria database"}, "ground_state": {"method": "r²SCAN+U+rVV10", "program": "dft", "energy_above_hull_meV_per_atom": 103, "magnetic_order": "antiferromagnetic"}, "notes_on_the_results": {"notes": ["Every transition is moved up by 1.27 eV, which makes the least direct gap 1.95 eV, as in HSE06. That is also its band gap.", "The transition across r²SCAN+U+rVV10's least direct gap is forbidden or nearly so: its Kane energy 2|p|²/m is under 0.01 eV. No transition at that point up to 3.0 eV higher has a mean Kane energy of 1 eV.", "Direct absorption that is under 1 per μm, but can still matter in a thick piece, begins at the least direct gap of 1.95 eV.", "Some polarisation reaches 1 per μm at 2.89 eV, and at 3.61 eV all of them do, a spread of 0.73 eV. The first polarisation lies at 11° from b and the last at 31° from a, 67° apart. In between, the strongest absorption falls back to 0.32 per μm, at 3.42 eV.", "Up to 9 eV, the mean ε₂, smoothed by 0.1 eV, has 7 peaks, of which the lowest in energy and the most prominent are 0.74 at 3.1 eV, 4.1 at 5.5 eV, 4.1 at 7.4 eV and 3.4 at 8.0 eV.", "Light of 589 nm lies above the direct gap, so the index there is the real part of a complex one, which we haven't tested and which can change fast with the wavelength. The mean index rises by 0.0838 from 656 to 486 nm, for an Abbe number of 11.9, which doesn't count, since the crystal absorbs at or near those wavelengths.", "Sunlight (AM1.5G) offers 15.7 mA/cm² above the band gap of 1.95 eV, of which a film 500 nm thick on a mirror, with no reflection at its front, absorbs 2.9. With only the radiative loss of a perfect absorber with that gap, a film's efficiency would be 4.2%. That is as uncertain as the absorption near the edge.", "The shift exceeds the gap that it corrects, so the strength of the absorption near the edge is uncertain. Where that absorption is strong, the index is uncertain too, even at long wavelengths. In a magnet one shift for all transitions is crude, and those within an ion's own shell, which colour many such crystals, are missing.", "The remaining notes are on the crystal's structure and ground state.", "The crystal's relaxation moved far from the starting structure."]}, "run_times": {"this_property": ["HSE06 single point with band energies (20 atoms, 16 k-points, bands at 4 k-points, spin-polarised): 84 s on 32 vCPUs (Intel Xeon).", "r²SCAN+U+rVV10 single point with independent-particle optics (20 atoms, 4×4×4 k-mesh, 206 bands, k·p interpolation between the k-points, spin-polarised): 2.9 min on 16 vCPUs (Intel Xeon).", "r²SCAN+U+rVV10 single point with independent-particle optics (20 atoms, 4×4×4 k-mesh, 1 k-point for the optics, 52 empty bands, spin-polarised): 2.6 min on 16 vCPUs (Intel Xeon).", "Together these used 2.2 vCPU-hours."]}}